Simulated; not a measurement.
{"material": "amorphous SiO₂/largely crystalline HfO₂ with an oxide layer of 75% Lu and 25% Ti", "family": "dipole layers between amorphous silica and largely crystalline hafnia", "design": {"dopant": "Lu", "codopant": "Ti", "share": 25}, "added_cations_1e14_per_cm2": {"Lu": 5.44, "Ti": 1.81}, "method": "Learned potentials made this structure. NEP89 quenched the two films, and PET-MAD relaxed them, and then, with every mass set to 25 u, melted the middle of the stack at 5000 K, held it at 3200 K for 4.5 ps, cooled it to 1400 K in 9 ps and then to 100 K, and relaxed it. r²SCAN at 500 eV (PAW, Γ point, dipole correction) then relaxed it for up to 12 steps, towards 0.12 eV/Å. Atoms tagged 0 stayed where the potentials put them, and those tagged 2 moved as one body. The undoped stacks' and crystalline oxides' values were calculated beforehand in the DFT code, with the same PAW files. A threshold shift is the vacuum step of a blank, which is the same stack with a layer of HfO₂, less this stack's.", "check_against_measurements": "This method missed its check: for six elements, differences between mean shifts were 0.32 V off, where 0.25 was allowed and predicting no change gives 0.44. That supports a large change's direction, and not its size. The other quantities are unchecked. No measured shift was compared for Lu. Measured with Ti alone, in other stacks: about +0.25 V for 1 nm of its oxide (Maeng et al., Applied Physics Letters 96, 082905, 2010).", "limits": "There is no silicon channel, gate metal or fixed charge, and the layer was put at the interface by hand. The potentials have no explicit long-range electrostatics. PET-MAD's energies favour large dipoles more than r²SCAN's do, so it probably exaggerates differences between layers. The slab's free faces can set its gap. The melt's height is fixed by an assumed volume for each oxide, which the added thickness mostly repeats.", "note": "This is one small glass. Its step scatters from glass to glass by 0.6 to 1.2 V, depending on the layer, so only the mean of many is a prediction. A state's shares are as the DFT code divides it among the atoms, and another division would give other shares.", "zero_of_the_shifts": "The blank only adds HfO₂ to HfO₂, which should shift nothing, yet its vacuum step lies 0.26 ± 0.05 V from that of the stack with no layer, for an unknown cause. So the zero of these shifts is unsure by about that much, and those from the blank were mostly more negative than the measured ones. This layer's mean shift is negative from the blank and positive from the stack with no layer, so the calculation doesn't show which way it moves a threshold.", "threshold_shift_of_all_cells_V": {"mean": -0.221, "standard_error": 0.071, "cells": 128, "mean_from_the_stack_with_no_layer": 0.044}, "r2SCAN": {"vacuum_step_hafnia_less_silica_eV": -1.338, "slab_gap_eV": 3.375, "highest_filled_state_shares": {"Si": 0.0, "O": 0.96, "Hf": 0.04, "Ti": 0.0, "Lu": 0.0}, "lowest_empty_state_shares": {"Si": 0.02, "O": 0.21, "Hf": 0.0, "Ti": 0.75, "Lu": 0.02}, "threshold_shift_V": -0.495, "largest_force_left_eV_per_angstrom": 0.603, "dopants": {"Lu": {"effective_coordination_number": 5.28, "oxygen_bond_angstrom": 2.231, "share_of_its_oxygens_on_Si": 0.62, "share_of_its_oxygens_on_Hf": 0.46}, "Ti": {"effective_coordination_number": 4.29, "oxygen_bond_angstrom": 1.846, "share_of_its_oxygens_on_Si": 0.56, "share_of_its_oxygens_on_Hf": 0.22}}, "Si_O_Si_bridges": 34, "oxygens_on_one_Si": 28, "O_O_bonds": 0}, "structure_from_the_learned_potentials": {"cell_angstrom": [10.5, 10.5, 29.0], "elements": "Si O O O O Si O Si O O O O O O O O Si O O O O Si Si O Si Si Si Si O O O O O O O O O Si O O O Si Si O O O Si O Si Si Si Si O O Si O O O O O O O Si Si O O Si Si O Si O O Hf O O O Hf O O Hf O Hf Hf Hf O O O Hf Hf Hf O O O O O O O O O O O Hf O Hf Hf O O O Hf Hf O Hf O Hf O O O O O Hf Hf O O O O O Hf O O O O Hf Hf O Hf O O O O O O O Hf Hf O Ti Lu O O O O O O O O Lu Lu Lu Lu O O O O Ti Lu", "tags": "111110011001101000000000011101110111111111001001100110110110101100000001212111111121211212121212122122221121111111212222212221112212211122221222111111111111111111111", "positions_angstrom": [[10.373, 5.858, 15.299], [3.091, 3.957, 10.811], [1.77, 9.502, 17.331], [5.247, 3.848, 17.644], [4.154, 0.02, 10.377], [8.188, 0.898, 6.756], [1.486, 5.811, 5.107], [2.721, 0.19, 11.167], [3.309, 7.178, 11.12], [5.612, 6.841, 7.103], [10.018, 4.666, 8.366], [4.587, 4.69, 12.747], [9.316, 9.216, 12.818], [2.063, 1.444, 7.727], [8.927, 9.159, 10.187], [3.98, 1.221, 5.778], [5.26, 0.381, 6.349], [0.76, 6.857, 7.422], [5.217, 0.581, 7.95], [10.128, 4.132, 5.86], [8.543, 2.496, 7.082], [6.962, 6.324, 7.902], [1.515, 7.2, 6.016], [6.756, 0.891, 5.944], [4.861, 9.972, 9.058], [1.71, 6.808, 10.985], [9.924, 2.276, 10.641], [3.864, 4.036, 16.769], [9.312, 0.175, 5.782], [0.414, 3.52, 11.038], [4.087, 0.048, 15.231], [1.597, 5.932, 9.624], [3.102, 7.544, 6.23], [2.83, 9.56, 12.326], [2.699, 1.605, 11.927], [4.736, 1.858, 13.493], [6.281, 9.41, 9.669], [7.296, 3.231, 11.476], [1.635, 10.489, 9.974], [10.356, 1.681, 9.19], [6.311, 5.598, 9.2], [1.763, 9.336, 18.964], [1.259, 4.335, 5.82], [4.125, 8.691, 8.365], [0.562, 7.908, 11.153], [7.865, 5.227, 7.036], [2.407, 1.551, 6.097], [5.728, 9.907, 13.217], [9.512, 8.384, 11.494], [0.943, 5.465, 8.243], [9.067, 4.085, 7.115], [7.775, 9.156, 9.06], [9.223, 9.785, 15.578], [0.387, 9.993, 7.646], [5.336, 0.558, 14.298], [6.575, 8.529, 15.903], [1.448, 0.438, 5.401], [9.962, 1.258, 11.84], [2.217, 3.576, 13.284], [7.754, 7.709, 8.335], [8.406, 2.873, 10.382], [8.077, 10.421, 8.101], [7.289, 6.457, 12.306], [1.737, 4.025, 11.761], [0.643, 8.482, 5.463], [5.111, 9.277, 6.024], [0.287, 9.986, 6.023], [4.492, 8.036, 6.908], [2.027, 2.975, 5.363], [0.948, 0.635, 8.647], [1.867, 4.512, 7.323], [1.527, 5.64, 12.131], [8.464, 9.682, 22.355], [4.745, 7.805, 17.636], [4.584, 9.675, 23.841], [3.096, 9.073, 19.841], [6.793, 2.667, 16.669], [0.685, 8.167, 19.252], [0.338, 2.818, 19.064], [2.209, 2.103, 18.617], [3.805, 0.867, 18.311], [4.761, 7.766, 19.592], [0.63, 0.921, 23.452], [7.918, 4.232, 14.134], [7.349, 0.933, 22.071], [3.482, 6.183, 20.199], [3.419, 2.603, 20.229], [5.881, 0.928, 23.465], [4.513, 8.477, 12.511], [3.221, 6.166, 22.36], [6.375, 1.205, 18.011], [1.775, 9.668, 23.879], [5.928, 7.105, 11.688], [4.584, 6.17, 23.842], [0.638, 0.707, 14.573], [1.776, 6.166, 23.879], [8.124, 3.761, 17.927], [7.029, 6.182, 23.893], [1.779, 2.667, 23.878], [8.59, 6.115, 20.205], [4.634, 4.426, 21.877], [0.632, 7.919, 23.456], [4.63, 0.923, 21.88], [0.631, 4.419, 23.455], [9.698, 1.127, 19.727], [0.213, 4.802, 16.508], [4.587, 2.678, 23.834], [2.882, 4.029, 18.112], [4.389, 4.45, 19.67], [9.333, 7.946, 19.719], [3.825, 5.436, 15.971], [5.235, 1.134, 19.706], [1.243, 1.953, 16.758], [9.991, 3.139, 17.176], [9.877, 0.933, 21.868], [8.498, 2.619, 20.293], [9.881, 7.927, 21.872], [4.634, 7.918, 21.883], [9.834, 9.682, 23.826], [5.88, 4.428, 23.467], [8.467, 6.182, 22.36], [3.601, 2.829, 15.793], [7.352, 7.93, 22.075], [7.03, 2.68, 23.887], [7.026, 9.68, 23.884], [8.794, 9.812, 20.236], [0.346, 0.102, 16.452], [5.966, 3.091, 20.024], [2.103, 0.918, 22.064], [9.835, 6.177, 23.834], [1.166, 0.347, 19.412], [8.465, 2.683, 22.356], [3.22, 9.669, 22.362], [6.493, 1.065, 15.317], [7.518, 4.403, 19.732], [9.474, 1.004, 17.703], [9.878, 4.43, 21.871], [2.107, 7.917, 22.07], [7.351, 4.435, 22.076], [2.103, 4.418, 22.065], [8.641, 2.783, 15.58], [9.837, 2.678, 23.828], [5.882, 7.926, 23.469], [3.219, 2.67, 22.357], [9.72, 4.948, 14.105], [4.242, 3.036, 12.146], [2.571, 1.626, 14.397], [7.397, 4.814, 11.989], [4.266, 7.346, 14.064], [5.969, 5.787, 19.539], [6.494, 4.38, 15.499], [8.625, 7.016, 11.646], [5.752, 3.067, 10.998], [7.16, 6.327, 13.91], [8.442, 8.296, 18.008], [5.628, 6.59, 15.602], [5.199, 9.903, 17.106], [2.832, 5.673, 14.076], [4.79, 5.521, 10.603], [7.675, 2.551, 12.923], [9.147, 6.795, 15.819], [5.644, 9.641, 19.534], [1.177, 6.622, 14.833], [8.343, 8.353, 16.236], [9.184, 0.591, 13.614]]}, "structure_after_r2SCAN": {"cell_angstrom": [10.5, 10.5, 29.0], "elements": "Si O O O O Si O Si O O O O O O O O Si O O O O Si Si O Si Si Si Si O O O O O O O O O Si O O O Si Si O O O Si O Si Si Si Si O O Si O O O O O O O Si Si O O Si Si O Si O O Hf O O O Hf O O Hf O Hf Hf Hf O O O Hf Hf Hf O O O O O O O O O O O Hf O Hf Hf O O O Hf Hf O Hf O Hf O O O O O Hf Hf O O O O O Hf O O O O Hf Hf O Hf O O O O O O O Hf Hf O Ti Lu O O O O O O O O Lu Lu Lu Lu O O O O Ti Lu", "tags": "111110011001101000000000011101110111111111001001100110110110101100000001212111111121211212121212122122221121111111212222212221112212211122221222111111111111111111111", "positions_angstrom": [[10.335, 5.802, 15.339], [3.094, 3.942, 10.742], [1.563, 9.386, 17.314], [5.016, 3.412, 17.506], [4.141, 0.011, 10.367], [8.188, 0.898, 6.756], [1.486, 5.811, 5.107], [2.705, 0.121, 11.138], [3.316, 7.213, 11.057], [5.612, 6.841, 7.103], [10.018, 4.666, 8.366], [4.555, 4.562, 12.723], [9.33, 9.28, 12.792], [2.063, 1.444, 7.727], [8.918, 9.131, 10.188], [3.98, 1.221, 5.778], [5.26, 0.381, 6.349], [0.76, 6.857, 7.422], [5.217, 0.581, 7.95], [10.128, 4.132, 5.86], [8.543, 2.496, 7.082], [6.962, 6.324, 7.902], [1.515, 7.2, 6.016], [6.756, 0.891, 5.944], [4.861, 9.972, 9.058], [1.718, 6.823, 10.982], [9.935, 2.324, 10.621], [3.667, 3.972, 16.77], [9.312, 0.175, 5.782], [0.407, 3.616, 10.875], [3.985, 0.138, 15.284], [1.597, 5.936, 9.622], [3.102, 7.544, 6.23], [2.782, 9.535, 12.339], [2.686, 1.556, 11.848], [4.672, 1.821, 13.464], [6.281, 9.415, 9.665], [7.289, 3.219, 11.466], [1.618, 10.427, 9.949], [10.346, 1.662, 9.192], [6.32, 5.608, 9.21], [1.569, 9.189, 18.938], [1.259, 4.335, 5.82], [4.125, 8.691, 8.365], [0.541, 7.892, 11.16], [7.865, 5.227, 7.036], [2.407, 1.551, 6.097], [5.588, 9.812, 13.286], [9.499, 8.379, 11.508], [0.943, 5.465, 8.243], [9.067, 4.085, 7.115], [7.771, 9.156, 9.059], [9.066, 9.854, 15.58], [0.387, 9.993, 7.646], [5.24, 0.529, 14.299], [6.479, 8.498, 15.894], [1.448, 0.438, 5.401], [10.032, 1.381, 11.882], [2.059, 3.494, 13.135], [7.754, 7.709, 8.335], [8.405, 2.883, 10.377], [8.077, 10.421, 8.101], [7.268, 6.428, 12.363], [1.716, 4.071, 11.654], [0.643, 8.482, 5.463], [5.111, 9.277, 6.024], [0.287, 9.986, 6.023], [4.492, 8.036, 6.908], [2.027, 2.975, 5.363], [0.948, 0.635, 8.647], [1.867, 4.512, 7.323], [1.593, 5.655, 12.124], [8.301, 9.566, 22.375], [4.662, 7.775, 17.656], [4.42, 9.559, 23.861], [2.912, 8.913, 19.792], [6.738, 2.521, 16.704], [0.513, 8.012, 19.254], [0.191, 2.694, 19.168], [2.038, 1.958, 18.705], [3.649, 0.744, 18.342], [4.586, 7.679, 19.599], [0.466, 0.805, 23.472], [7.848, 4.166, 14.186], [7.186, 0.817, 22.092], [3.343, 6.066, 20.23], [3.258, 2.49, 20.263], [5.718, 0.812, 23.485], [4.403, 8.339, 12.598], [3.058, 6.05, 22.381], [6.27, 1.028, 18.032], [1.612, 9.552, 23.899], [5.9, 7.076, 11.753], [4.421, 6.054, 23.862], [0.569, 0.687, 14.585], [1.613, 6.05, 23.899], [7.992, 3.646, 17.979], [6.866, 6.066, 23.913], [1.616, 2.551, 23.898], [8.377, 6.023, 20.224], [4.471, 4.31, 21.897], [0.469, 7.803, 23.476], [4.467, 0.807, 21.9], [0.468, 4.302, 23.475], [9.515, 0.999, 19.739], [-0.024, 4.827, 16.658], [4.424, 2.562, 23.854], [2.724, 3.893, 18.136], [4.206, 4.336, 19.695], [9.163, 7.831, 19.72], [3.826, 5.457, 16.208], [5.089, 1.029, 19.713], [1.109, 1.901, 16.847], [9.882, 3.097, 17.255], [9.714, 0.817, 21.888], [8.307, 2.478, 20.312], [9.718, 7.811, 21.892], [4.471, 7.802, 21.903], [9.671, 9.566, 23.846], [5.717, 4.312, 23.487], [8.304, 6.066, 22.38], [3.088, 3.22, 15.483], [7.189, 7.814, 22.095], [6.866, 2.563, 23.907], [6.863, 9.564, 23.904], [8.627, 9.681, 20.253], [0.223, 0.085, 16.448], [5.79, 2.996, 20.015], [1.94, 0.802, 22.084], [9.672, 6.06, 23.854], [0.99, 0.19, 19.429], [8.302, 2.567, 22.376], [3.057, 9.553, 22.382], [6.436, 1.038, 15.269], [7.362, 4.282, 19.764], [9.326, 0.949, 17.725], [9.715, 4.314, 21.891], [1.944, 7.801, 22.091], [7.188, 4.319, 22.096], [1.94, 4.302, 22.086], [8.616, 2.702, 15.604], [9.674, 2.562, 23.848], [5.719, 7.81, 23.49], [3.056, 2.554, 22.377], [9.647, 4.874, 14.174], [4.23, 2.942, 12.031], [2.441, 1.593, 14.204], [7.349, 4.796, 11.981], [4.205, 7.154, 14.099], [5.781, 5.608, 19.404], [6.459, 4.296, 15.579], [8.602, 7.024, 11.735], [5.764, 2.993, 10.95], [7.118, 6.24, 13.961], [8.333, 8.197, 17.981], [5.569, 6.532, 15.682], [5.079, 9.83, 17.12], [2.869, 5.305, 14.218], [4.795, 5.523, 10.611], [7.63, 2.517, 12.909], [9.202, 6.918, 15.696], [5.466, 9.533, 19.641], [1.246, 6.355, 14.896], [8.261, 8.363, 16.203], [9.124, 0.65, 13.604]]}, "run_times": ["melt and quench of 2 cells with the learned potential PET-MAD, 64 runs (165 atoms): 2,186 to 5,502 s each on 4 vCPUs (AMD EPYC, Intel Xeon).", "r²SCAN relaxation, 128 runs (165 atoms): 105 to 862 s each on 16 vCPUs (AMD EPYC, Intel Xeon).", "HSE06 single point, 4 runs (165 atoms): 472 to 562 s each on 16 vCPUs (AMD EPYC)."]}